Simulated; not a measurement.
{"material": "amorphous Ga₀.₉Si₀.₁O₁.₅₅ on Si", "family": "amorphous insulators on silicon, germanium and other cubic channels", "design": {"channel": "Si", "host": "Ga", "guest": "Si", "share": 0.1, "nitrogen": 0}, "what": "one periodic stack of amorphous Ga₀.₉Si₀.₁O₁.₅₅ and Si(001), with two interfaces", "formula": "Ga48O98Si93", "method": "A stack is periodic, with two abrupt interfaces on Si(001), and has no native oxide, interlayer, hydrogen or fixed charge. The insulator has just enough extra anions to take the electrons of the faces' cut bonds. The insulator was melted and quenched between the faces by the learned potential PET-MAD, with every mass set to 25 u, under restraints that keep the channel whole, its back bonds free of anions, the anions apart and the film unpolarised. Then r²SCAN relaxed it for up to about eight steps at one k-point, with the channel's inner planes held, and lined up the two sides by the potentials at their atoms. The insulator's edges are medians over 6 cells of the glass alone, which PET-MAD quenched and r²SCAN relaxed. They are from PBE0 with 1/ε∞ of exact exchange, in one snapshot of PET-MAD's zero-point and 300 K vibrations. The channel's edges are HSE06's at r²SCAN's lattice, with the valence edge raised as spin–orbit coupling raises r²SCAN's. The code is our DFT code, but for the channel's lattice and spin–orbit shift and the glass's ε∞, which are VASP's.", "check_against_measurements": {"summary": "This method failed its check, against internal photoemission from one group on 12 channels and photoemission from seven groups on silicon. Between channels, a change in the insulator's conduction edge over the channel's valence edge was 0.68 eV off (root mean square), where 0.5 was allowed and predicting no change gives 0.70. A change of insulator was 0.69 eV off for electrons, against 0.64, and 0.87 for holes, against 0.92. Without silica, both were about twice as far off as predicting no change. Against internal photoemission, the conduction edges of insulators other than silica lay 0.5 eV too low on silicon, on average, and 0.5 eV too high on germanium. Barriers for holes were 0.7 eV too high on average, and Al₂O₃'s and HfO₂'s on silicon 0.9 to 2.3 eV too high. Nine of the alloy channels weren't compared, SiGe among them. The channel's gap, which the barrier for electrons subtracts, is unchecked, as are the density, the permittivity and the bonds.", "properties": {}}, "caveats": ["The potential feels no long-range field, and it sets where the ions near the interface end up, and so the interface's dipole. Melting eight pairs again in r²SCAN moved their mean barriers by up to 0.7 eV, and the standard errors leave that out.", "A stack has a gap if r²SCAN gives it over 0.3 eV at its one k-point. The others are averaged in, and the mean is unsound if they are the majority.", "By our own rule, a cell is partly crystallised if its cations' strongest Bragg peak is over half a perfect crystal's. Glassy ones have 0.15 to 0.4 of it, and some lie between.", "The hybrid's gaps of these glasses can miss those of real films by about 2 eV either way. Silica's is 9.9 eV against a measured 8.9 (Afanas'ev and Stesmans, 2000)."], "this_stack": {"electron_barrier_ev": null, "hole_barrier_ev": null, "r2scan_gap_at_one_k_point_ev": 0.018}, "mean_of_all_stacks": {"electron_barrier_ev": null, "hole_barrier_ev": null, "percent_with_a_gap": 0.0}, "partly_crystallised": false, "strongest_bragg_peak_of_the_cations": 0.261, "mean_atom_of_the_channel_faces": {"bonds_to_insulator_anions": 2.0, "bonds_to_insulator_cations": 0.0, "bonds_along_the_face": 0.0, "share_with_under_four_bonds": 0.0}, "largest_force_left_ev_angstrom": 0.129, "quench_ps": 13.8, "structure_from_learned_potential": {"lattice_angstrom": [[10.88, 0.0, 0.0], [0.0, 10.88, 0.0], [0.0, 0.0, 32.875]], "sites_fractional": [["Si", 0.0269, 0.0205, 0.4145], ["Si", 0.2401, 0.2241, 0.4195], ["Si", 0.0162, 0.5179, 0.4112], ["Si", 0.2271, 0.7199, 0.416], ["Si", 0.5255, 0.0064, 0.4099], ["Si", 0.7284, 0.2154, 0.4169], ["Si", 0.5317, 0.515, 0.4157], ["Si", 0.7354, 0.7271, 0.4119], ["Si", 0.1325, 0.37, 0.3757], ["Si", 0.3784, 0.1229, 0.3738], ["Si", 0.1299, 0.8724, 0.3743], ["Si", 0.3788, 0.6194, 0.3759], ["Si", 0.6306, 0.3678, 0.3744], ["Si", 0.8779, 0.1223, 0.3741], ["Si", 0.6337, 0.8705, 0.3695], ["Si", 0.8792, 0.6259, 0.3699], ["Si", 0.0012, 0.2517, 0.3327], ["Si", 0.2526, 0.9991, 0.3319], ["Si", 0.0022, 0.7545, 0.3307], ["Si", 0.2526, 0.4975, 0.3327], ["Si", 0.4995, 0.2512, 0.3319], ["Si", 0.7556, 0.0006, 0.3304], ["Si", 0.4974, 0.7481, 0.3317], ["Si", 0.7507, 0.4966, 0.3313], ["Si", 0.125, 0.125, 0.2896], ["Si", 0.375, 0.375, 0.2896], ["Si", 0.125, 0.625, 0.2896], ["Si", 0.375, 0.875, 0.2896], ["Si", 0.625, 0.125, 0.2896], ["Si", 0.875, 0.375, 0.2896], ["Si", 0.625, 0.625, 0.2896], ["Si", 0.875, 0.875, 0.2896], ["Si", 0.0, 0.0, 0.2482], ["Si", 0.25, 0.25, 0.2482], ["Si", 0.0, 0.5, 0.2482], ["Si", 0.25, 0.75, 0.2482], ["Si", 0.5, 0.0, 0.2482], ["Si", 0.75, 0.25, 0.2482], ["Si", 0.5, 0.5, 0.2482], ["Si", 0.75, 0.75, 0.2482], ["Si", 0.125, 0.375, 0.2068], ["Si", 0.375, 0.125, 0.2068], ["Si", 0.125, 0.875, 0.2068], ["Si", 0.375, 0.625, 0.2068], ["Si", 0.625, 0.375, 0.2068], ["Si", 0.875, 0.125, 0.2068], ["Si", 0.625, 0.875, 0.2068], ["Si", 0.875, 0.625, 0.2068], ["Si", 0.0, 0.25, 0.1655], ["Si", 0.25, 0.0, 0.1655], ["Si", 0.0, 0.75, 0.1655], ["Si", 0.25, 0.5, 0.1655], ["Si", 0.5, 0.25, 0.1655], ["Si", 0.75, 0.0, 0.1655], ["Si", 0.5, 0.75, 0.1655], ["Si", 0.75, 0.5, 0.1655], ["Si", 0.125, 0.125, 0.1241], ["Si", 0.375, 0.375, 0.1241], ["Si", 0.125, 0.625, 0.1241], ["Si", 0.375, 0.875, 0.1241], ["Si", 0.625, 0.125, 0.1241], ["Si", 0.875, 0.375, 0.1241], ["Si", 0.625, 0.625, 0.1241], ["Si", 0.875, 0.875, 0.1241], ["Si", 0.9986, 0.0077, 0.0814], ["Si", 0.2462, 0.2527, 0.0801], ["Si", 0.0027, 0.4999, 0.0807], ["Si", 0.244, 0.7547, 0.0834], ["Si", 0.5003, 0.0041, 0.0826], ["Si", 0.7474, 0.2546, 0.0798], ["Si", 0.5059, 0.5003, 0.0819], ["Si", 0.7483, 0.7484, 0.0824], ["Si", 0.1271, 0.3819, 0.0349], ["Si", 0.3784, 0.1294, 0.0398], ["Si", 0.1303, 0.8875, 0.0406], ["Si", 0.3761, 0.6317, 0.0457], ["Si", 0.6339, 0.3884, 0.0349], ["Si", 0.8746, 0.1324, 0.0374], ["Si", 0.6267, 0.8791, 0.0421], ["Si", 0.8764, 0.6274, 0.0402], ["Si", 0.983, 0.2713, 0.9925], ["Si", 0.2824, 0.9821, 0.9962], ["Si", 0.98, 0.7804, 0.0039], ["Si", 0.2847, 0.4999, 0.9984], ["Si", 0.4794, 0.2799, 0.9991], ["Si", 0.7676, 0.9803, 0.9984], ["Si", 0.4816, 0.769, 0.0037], ["Si", 0.7897, 0.4956, 0.9888], ["O", 0.1965, 0.708, 0.893], ["O", 0.4336, 0.253, 0.8555], ["O", 0.2432, 0.4207, 0.807], ["O", 0.4937, 0.4599, 0.4597], ["Ga", 0.5752, 0.4298, 0.5061], ["Ga", 0.8279, 0.6131, 0.8909], ["Ga", 0.8931, 0.8585, 0.4837], ["O", 0.7609, 0.7855, 0.659], ["O", 0.2096, 0.0329, 0.7134], ["O", 0.2192, 0.3213, 0.7183], ["Si", 0.9092, 0.7708, 0.6733], ["Ga", 0.4605, 0.0842, 0.8338], ["O", 0.0965, 0.4758, 0.5958], ["Ga", 0.5308, 0.1545, 0.6608], ["O", 0.6203, 0.1052, 0.8132], ["O", 0.4965, 0.2919, 0.5318], ["O", 0.2376, 0.0372, 0.9535], ["O", 0.9724, 0.1894, 0.6923], ["Si", 0.2646, 0.8908, 0.7188], ["Si", 0.2873, 0.6011, 0.9081], ["O", 0.1873, 0.8216, 0.7538], ["O", 0.7902, 0.9775, 0.868], ["Ga", 0.9237, 0.4888, 0.7298], ["O", 0.8167, 0.5108, 0.7753], ["Ga", 0.5023, 0.2823, 0.5881], ["O", 0.8156, 0.4058, 0.5946], ["O", 0.031, 0.2058, 0.9517], ["Ga", 0.4082, 0.8558, 0.5787], ["O", 0.6015, 0.617, 0.7305], ["O", 0.7406, 0.4516, 0.5158], ["O", 0.3552, 0.6001, 0.7404], ["O", 0.7832, 0.7783, 0.4554], ["O", 0.3704, 0.7821, 0.5292], ["O", 0.5494, 0.6888, 0.9698], ["O", 0.3591, 0.0352, 0.5151], ["Ga", 0.0932, 0.295, 0.6782], ["O", 0.5661, 0.5551, 0.5472], ["O", 0.6329, 0.6235, 0.4238], ["O", 0.6917, 0.2229, 0.889], ["O", 0.3831, 0.8721, 0.9863], ["O", 0.0436, 0.7195, 0.9648], ["O", 0.5327, 0.0178, 0.8896], ["Ga", 0.2237, 0.8556, 0.8075], ["Ga", 0.2349, 0.3943, 0.5777], ["Ga", 0.307, 0.1764, 0.7382], ["O", 0.3013, 0.7043, 0.8159], ["O", 0.2829, 0.951, 0.5965], ["Ga", 0.2357, 0.5816, 0.7801], ["O", 0.0885, 0.5294, 0.7581], ["Ga", 0.1188, 0.0999, 0.9207], ["Ga", 0.731, 0.4102, 0.643], ["O", 0.2549, 0.8178, 0.6742], ["O", 0.7765, 0.4921, 0.69], ["Ga", 0.0414, 0.037, 0.6914], ["O", 0.5957, 0.9999, 0.6723], ["O", 0.2142, 0.2922, 0.6374], ["O", 0.1741, 0.1921, 0.8718], ["Ga", 0.6234, 0.8675, 0.6351], ["Ga", 0.6498, 0.5054, 0.7805], ["Ga", 0.0866, 0.5529, 0.647], ["O", 0.4707, 0.9151, 0.4439], ["Ga", 0.6096, 0.1221, 0.9269], ["Ga", 0.8605, 0.8724, 0.7544], ["O", 0.571, 0.8879, 0.5852], ["O", 0.4347, 0.1623, 0.7742], ["O", 0.9304, 0.0181, 0.7406], ["O", 0.8355, 0.8211, 0.8071], ["Ga", 0.2596, 0.1265, 0.6075], ["O", 0.7057, 0.0168, 0.9553], ["O", 0.9619, 0.6587, 0.6485], ["Ga", 0.9341, 0.8904, 0.8539], ["Ga", 0.7283, 0.544, 0.5687], ["O", 0.9387, 0.7426, 0.883], ["O", 0.5204, 0.413, 0.7558], ["O", 0.7635, 0.5629, 0.9445], ["O", 0.1233, 0.0605, 0.6362], ["O", 0.4248, 0.6633, 0.8947], ["Ga", 0.6671, 0.787, 0.8], ["O", 0.529, 0.7608, 0.6727], ["O", 0.2488, 0.5476, 0.6602], ["O", 0.6216, 0.2789, 0.6317], ["O", 0.4036, 0.91, 0.7345], ["O", 0.3102, 0.9946, 0.827], ["O", 0.2969, 0.5293, 0.5419], ["O", 0.8754, 0.879, 0.988], ["Ga", 0.4563, 0.7017, 0.8413], ["Ga", 0.3695, 0.8966, 0.486], ["Ga", 0.3613, 0.6782, 0.6631], ["O", 0.6613, 0.3591, 0.8149], ["Ga", 0.8755, 0.1848, 0.7483], ["O", 0.3881, 0.7015, 0.6075], ["O", 0.378, 0.3862, 0.9883], ["Ga", 0.1305, 0.3554, 0.769], ["O", 0.5894, 0.6357, 0.8108], ["Si", 0.9917, 0.7316, 0.5541], ["O", 0.7785, 0.2588, 0.4604], ["O", 0.2683, 0.7623, 0.4628], ["Ga", 0.3477, 0.1989, 0.5112], ["O", 0.0812, 0.7747, 0.5907], ["O", 0.4167, 0.2332, 0.692], ["O", 0.5795, 0.4797, 0.8925], ["O", 0.0787, 0.6825, 0.5173], ["O", 0.1728, 0.1866, 0.7807], ["Ga", 0.6433, 0.8906, 0.8814], ["O", 0.9603, 0.3345, 0.7589], ["O", 0.8699, 0.4802, 0.8613], ["O", 0.2757, 0.5823, 0.9572], ["O", 0.6547, 0.5624, 0.6235], ["O", 0.9022, 0.7426, 0.7216], ["Ga", 0.3386, 0.382, 0.6675], ["O", 0.1316, 0.1215, 0.4269], ["Ga", 0.5827, 0.3394, 0.8675], ["O", 0.0447, 0.9548, 0.9012], ["O", 0.2986, 0.2625, 0.4628], ["O", 0.3967, 0.4141, 0.6045], ["O", 0.9328, 0.47, 0.4472], ["Ga", 0.5912, 0.2332, 0.7726], ["O", 0.274, 0.4664, 0.8891], ["Ga", 0.5853, 0.6152, 0.9227], ["O", 0.6836, 0.7266, 0.891], ["O", 0.9889, 0.3522, 0.5242], ["O", 0.8851, 0.3815, 0.9805], ["Ga", 0.4289, 0.5677, 0.5776], ["O", 0.7148, 0.2158, 0.7359], ["O", 0.4648, 0.499, 0.6793], ["Ga", 0.6712, 0.6312, 0.6768], ["O", 0.5446, 0.8515, 0.8336], ["O", 0.4342, 0.1451, 0.6122], ["Ga", 0.7554, 0.1312, 0.846], ["Ga", 0.5529, 0.8861, 0.7144], ["O", 0.9072, 0.8437, 0.537], ["O", 0.9944, 0.8918, 0.6648], ["O", 0.0739, 0.9403, 0.8214], ["Ga", 0.2811, 0.3358, 0.8563], ["O", 0.9792, 0.9696, 0.4579], ["O", 0.2531, 0.2346, 0.5592], ["Ga", 0.8474, 0.3856, 0.8168], ["Ga", 0.9569, 0.4462, 0.5665], ["Ga", 0.1625, 0.0918, 0.8264], ["O", 0.679, 0.866, 0.7498], ["Si", 0.4779, 0.5283, 0.7277], ["Ga", 0.1422, 0.8927, 0.6244], ["O", 0.6228, 0.1105, 0.4271], ["O", 0.1219, 0.6169, 0.4266], ["O", 0.8712, 0.2101, 0.8151], ["O", 0.8929, 0.6149, 0.5631], ["Ga", 0.8691, 0.3748, 0.4868], ["Ga", 0.2431, 0.6716, 0.5146], ["O", 0.5204, 0.2262, 0.9558], ["O", 0.0124, 0.4411, 0.6813], ["Ga", 0.0719, 0.7898, 0.9165]]}, "structure_after_r2scan": {"lattice_angstrom": [[10.88, 0.0, 0.0], [0.0, 10.88, 0.0], [0.0, 0.0, 32.875]], "sites_fractional": [["Si", 0.0269, 0.0156, 0.4152], ["Si", 0.2385, 0.2203, 0.4194], ["Si", 0.014, 0.5162, 0.4121], ["Si", 0.2235, 0.7188, 0.414], ["Si", 0.5257, 0.0065, 0.4103], ["Si", 0.728, 0.2152, 0.4166], ["Si", 0.5313, 0.5133, 0.416], ["Si", 0.7344, 0.7247, 0.4123], ["Si", 0.1309, 0.368, 0.3766], ["Si", 0.3778, 0.1216, 0.3739], ["Si", 0.1277, 0.8715, 0.3733], ["Si", 0.3786, 0.618, 0.376], ["Si", 0.6302, 0.3673, 0.3744], ["Si", 0.8778, 0.1196, 0.3749], ["Si", 0.633, 0.8689, 0.37], ["Si", 0.8778, 0.6236, 0.3703], ["Si", 0.0006, 0.2499, 0.3332], ["Si", 0.252, 0.9989, 0.3318], ["Si", 0.0, 0.7522, 0.3306], ["Si", 0.2509, 0.4963, 0.3331], ["Si", 0.4991, 0.2504, 0.332], ["Si", 0.7547, 0.9995, 0.3308], ["Si", 0.4971, 0.7473, 0.3319], ["Si", 0.7497, 0.496, 0.3313], ["Si", 0.125, 0.125, 0.2896], ["Si", 0.375, 0.375, 0.2896], ["Si", 0.125, 0.625, 0.2896], ["Si", 0.375, 0.875, 0.2896], ["Si", 0.625, 0.125, 0.2896], ["Si", 0.875, 0.375, 0.2896], ["Si", 0.625, 0.625, 0.2896], ["Si", 0.875, 0.875, 0.2896], ["Si", 0.0, 0.0, 0.2482], ["Si", 0.25, 0.25, 0.2482], ["Si", 0.0, 0.5, 0.2482], ["Si", 0.25, 0.75, 0.2482], ["Si", 0.5, 0.0, 0.2482], ["Si", 0.75, 0.25, 0.2482], ["Si", 0.5, 0.5, 0.2482], ["Si", 0.75, 0.75, 0.2482], ["Si", 0.125, 0.375, 0.2068], ["Si", 0.375, 0.125, 0.2068], ["Si", 0.125, 0.875, 0.2068], ["Si", 0.375, 0.625, 0.2068], ["Si", 0.625, 0.375, 0.2068], ["Si", 0.875, 0.125, 0.2068], ["Si", 0.625, 0.875, 0.2068], ["Si", 0.875, 0.625, 0.2068], ["Si", 0.0, 0.25, 0.1655], ["Si", 0.25, 0.0, 0.1655], ["Si", 0.0, 0.75, 0.1655], ["Si", 0.25, 0.5, 0.1655], ["Si", 0.5, 0.25, 0.1655], ["Si", 0.75, 0.0, 0.1655], ["Si", 0.5, 0.75, 0.1655], ["Si", 0.75, 0.5, 0.1655], ["Si", 0.125, 0.125, 0.1241], ["Si", 0.375, 0.375, 0.1241], ["Si", 0.125, 0.625, 0.1241], ["Si", 0.375, 0.875, 0.1241], ["Si", 0.625, 0.125, 0.1241], ["Si", 0.875, 0.375, 0.1241], ["Si", 0.625, 0.625, 0.1241], ["Si", 0.875, 0.875, 0.1241], ["Si", 0.9966, 0.008, 0.0818], ["Si", 0.2434, 0.2543, 0.0811], ["Si", 0.0013, 0.5001, 0.0814], ["Si", 0.2437, 0.7542, 0.0839], ["Si", 0.4986, 0.0046, 0.0831], ["Si", 0.746, 0.2546, 0.0801], ["Si", 0.5038, 0.5008, 0.082], ["Si", 0.7467, 0.7493, 0.0832], ["Si", 0.1229, 0.3811, 0.0355], ["Si", 0.3721, 0.1286, 0.0416], ["Si", 0.1256, 0.8843, 0.0418], ["Si", 0.3725, 0.6301, 0.0452], ["Si", 0.6282, 0.385, 0.0351], ["Si", 0.8701, 0.1303, 0.0375], ["Si", 0.6226, 0.8771, 0.0429], ["Si", 0.8727, 0.6258, 0.0417], ["Si", 0.9766, 0.2718, 0.9945], ["Si", 0.274, 0.9823, 0.9991], ["Si", 0.9763, 0.7769, 0.0054], ["Si", 0.2795, 0.4957, 0.9996], ["Si", 0.4713, 0.2752, 0.0007], ["Si", 0.7634, 0.9753, 0.9997], ["Si", 0.4755, 0.7714, 0.0047], ["Si", 0.782, 0.4925, 0.9929], ["O", 0.1866, 0.7039, 0.8935], ["O", 0.4174, 0.2408, 0.859], ["O", 0.2255, 0.3921, 0.809], ["O", 0.4924, 0.4564, 0.46], ["Ga", 0.5698, 0.4199, 0.5063], ["Ga", 0.8197, 0.619, 0.8989], ["Ga", 0.8971, 0.8504, 0.4845], ["O", 0.7446, 0.7652, 0.6605], ["O", 0.1852, 0.0187, 0.7128], ["O", 0.2002, 0.2983, 0.7195], ["Si", 0.8948, 0.7554, 0.6735], ["Ga", 0.4465, 0.0732, 0.8368], ["O", 0.0897, 0.4645, 0.5978], ["Ga", 0.5168, 0.1409, 0.6616], ["O", 0.6077, 0.1056, 0.8158], ["O", 0.488, 0.2841, 0.5325], ["O", 0.2258, 0.0324, 0.9557], ["O", 0.9452, 0.1726, 0.6834], ["Si", 0.2431, 0.8789, 0.7185], ["Si", 0.2744, 0.5931, 0.9084], ["O", 0.1701, 0.8084, 0.7539], ["O", 0.7744, 0.9702, 0.8675], ["Ga", 0.9101, 0.4642, 0.7328], ["O", 0.8066, 0.4836, 0.7796], ["Ga", 0.4877, 0.2791, 0.5894], ["O", 0.8068, 0.3968, 0.5968], ["O", 0.0222, 0.2096, 0.9524], ["Ga", 0.3968, 0.8518, 0.5768], ["O", 0.585, 0.5902, 0.7311], ["O", 0.7345, 0.442, 0.5177], ["O", 0.3431, 0.5579, 0.7457], ["O", 0.7846, 0.7769, 0.4553], ["O", 0.3598, 0.776, 0.5281], ["O", 0.5375, 0.7033, 0.9668], ["O", 0.3525, 0.0263, 0.5169], ["Ga", 0.0734, 0.2796, 0.6782], ["O", 0.5565, 0.5445, 0.5483], ["O", 0.6315, 0.6221, 0.4251], ["O", 0.6728, 0.2124, 0.8935], ["O", 0.3772, 0.876, 0.9886], ["O", 0.0366, 0.7156, 0.9654], ["O", 0.5191, 0.0066, 0.8913], ["Ga", 0.2071, 0.8398, 0.8079], ["Ga", 0.2233, 0.3901, 0.5734], ["Ga", 0.2881, 0.1518, 0.7401], ["O", 0.2842, 0.6875, 0.8153], ["O", 0.2732, 0.9439, 0.5973], ["Ga", 0.2209, 0.5513, 0.784], ["O", 0.0697, 0.5022, 0.7627], ["Ga", 0.1064, 0.096, 0.9241], ["Ga", 0.7192, 0.3941, 0.6447], ["O", 0.2335, 0.8092, 0.6733], ["O", 0.7668, 0.4733, 0.6924], ["Ga", 0.0216, 0.0225, 0.6876], ["O", 0.5802, 0.9835, 0.6723], ["O", 0.2014, 0.2764, 0.6397], ["O", 0.1614, 0.18, 0.8737], ["Ga", 0.6088, 0.8498, 0.6361], ["Ga", 0.6391, 0.4901, 0.785], ["Ga", 0.0793, 0.5422, 0.6491], ["O", 0.4733, 0.9182, 0.4457], ["Ga", 0.5943, 0.1081, 0.9306], ["Ga", 0.8427, 0.8617, 0.754], ["O", 0.5598, 0.8727, 0.586], ["O", 0.4151, 0.1416, 0.7771], ["O", 0.9093, 0.0063, 0.7366], ["O", 0.821, 0.8127, 0.8072], ["Ga", 0.2454, 0.1199, 0.6074], ["O", 0.6996, 0.0055, 0.9558], ["O", 0.9501, 0.6434, 0.6491], ["Ga", 0.9196, 0.8855, 0.8554], ["Ga", 0.7176, 0.5315, 0.5703], ["O", 0.9277, 0.7442, 0.8863], ["O", 0.5181, 0.3865, 0.7604], ["O", 0.7516, 0.5657, 0.9493], ["O", 0.1068, 0.0483, 0.6341], ["O", 0.4131, 0.6487, 0.8931], ["Ga", 0.654, 0.7761, 0.8014], ["O", 0.5091, 0.7437, 0.6738], ["O", 0.2412, 0.5411, 0.6638], ["O", 0.6075, 0.2669, 0.633], ["O", 0.383, 0.9007, 0.7331], ["O", 0.296, 0.9771, 0.8292], ["O", 0.2795, 0.5284, 0.5388], ["O", 0.8728, 0.8763, 0.9889], ["Ga", 0.4394, 0.6944, 0.8406], ["Ga", 0.365, 0.8925, 0.4851], ["Ga", 0.3435, 0.6764, 0.6604], ["O", 0.6463, 0.3634, 0.8254], ["Ga", 0.8517, 0.1702, 0.736], ["O", 0.3712, 0.6954, 0.6055], ["O", 0.3732, 0.3834, 0.9888], ["Ga", 0.1094, 0.3275, 0.7711], ["O", 0.5739, 0.6259, 0.8112], ["Si", 0.9787, 0.7248, 0.5542], ["O", 0.7779, 0.2588, 0.4604], ["O", 0.2612, 0.7648, 0.4613], ["Ga", 0.3419, 0.1901, 0.5115], ["O", 0.0723, 0.7611, 0.5905], ["O", 0.3988, 0.2027, 0.6954], ["O", 0.5494, 0.4536, 0.9088], ["O", 0.0639, 0.6882, 0.515], ["O", 0.1557, 0.162, 0.7822], ["Ga", 0.63, 0.881, 0.883], ["O", 0.9475, 0.3009, 0.7519], ["O", 0.8587, 0.489, 0.8688], ["O", 0.2678, 0.5755, 0.9573], ["O", 0.6423, 0.5456, 0.6262], ["O", 0.89, 0.733, 0.722], ["Ga", 0.3174, 0.3569, 0.6737], ["O", 0.131, 0.1175, 0.4276], ["Ga", 0.5618, 0.3311, 0.8749], ["O", 0.0353, 0.9538, 0.9019], ["O", 0.2957, 0.2572, 0.4635], ["O", 0.3793, 0.4111, 0.6013], ["O", 0.934, 0.475, 0.4502], ["Ga", 0.5688, 0.2148, 0.7721], ["O", 0.2524, 0.461, 0.8881], ["Ga", 0.5709, 0.6072, 0.9247], ["O", 0.67, 0.717, 0.8916], ["O", 0.9844, 0.35, 0.5259], ["O", 0.8786, 0.3816, 0.9819], ["Ga", 0.4124, 0.5627, 0.5746], ["O", 0.6878, 0.1922, 0.7336], ["O", 0.4542, 0.4521, 0.6832], ["Ga", 0.6582, 0.6118, 0.6792], ["O", 0.5313, 0.8425, 0.8343], ["O", 0.4186, 0.1415, 0.6134], ["Ga", 0.7427, 0.131, 0.8499], ["Ga", 0.5343, 0.8737, 0.7148], ["O", 0.8922, 0.8369, 0.5386], ["O", 0.9752, 0.8775, 0.6622], ["O", 0.0588, 0.9256, 0.8222], ["Ga", 0.2637, 0.3207, 0.8601], ["O", 0.986, 0.9608, 0.4592], ["O", 0.2417, 0.227, 0.5586], ["Ga", 0.8248, 0.3835, 0.8296], ["Ga", 0.9477, 0.4384, 0.569], ["Ga", 0.1492, 0.0746, 0.8297], ["O", 0.6609, 0.8494, 0.7499], ["Si", 0.4664, 0.4948, 0.7299], ["Ga", 0.1309, 0.8817, 0.6231], ["O", 0.6216, 0.1118, 0.4272], ["O", 0.1206, 0.6158, 0.427], ["O", 0.8662, 0.2196, 0.8274], ["O", 0.884, 0.6061, 0.5641], ["Ga", 0.8666, 0.3736, 0.4873], ["Ga", 0.2286, 0.6717, 0.5111], ["O", 0.5001, 0.2102, 0.9577], ["O", 0.0047, 0.4303, 0.6829], ["Ga", 0.0657, 0.79, 0.918]]}, "definitions": "The barrier for holes is the channel's valence edge less the insulator's, and that for electrons is the insulator's conduction edge less the channel's. By our own rule, the glass's valence edge passes over one filled level for every 20 anions, which in oxides usually puts it 0.2 to 0.7 eV under the highest, and with nitrogen can put it further. Its conduction edge passes over up to as many empty levels that are spread over fewer than ten atoms.", "notes_on_the_results": {"why_null": "Most of this design's stacks have no gap, so charge can cross their interfaces and pin the line-up. The mean barriers are left null, as are those of each stack with no gap."}, "run_times": ["r²SCAN and HSE06 on the channel's crystal in our DFT code (8 atoms): 26 s on 16 vCPUs (Intel Xeon).", "melt, quench and vibrations of the glass with PET-MAD, 6 runs (125 atoms): 2,671 to 3,158 s each on 4 vCPUs (AMD EPYC).", "r²SCAN relaxation of the glass in our DFT code, 6 runs (125 atoms): 157 to 601 s each on 16 vCPUs (AMD EPYC, Intel Xeon).", "levels of the glass in our DFT code, once with HSE06 and twice with dielectric-dependent PBE0, 6 runs (125 atoms): 372 to 672 s each on 16 vCPUs (AMD EPYC).", "melt and quench of the insulator on the channel with PET-MAD, 10 runs (239 atoms): 637 to 1,332 s each on 16 vCPUs (AMD EPYC, Intel Xeon).", "r²SCAN relaxation of the stack in our DFT code, 10 runs (239 atoms): 122 to 452 s each on 16 vCPUs (AMD EPYC, Intel Xeon)."]}